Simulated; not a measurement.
{"formula": "VRh2Pt3", "space_group": "Fddd", "property": "orbital make-up of the electronic states", "method": {"name": "r²SCAN, with Löwdin's projections of the states", "program": "our DFT code", "known_error": "In our tests on 61 crystals, our DFT code and VASP agreed within 0.05 eV on a centre and 1 point on a share nine times in ten, but another choice of orbitals often changes a share by 10 to 60% of itself, and typically moves a centre by 0.1 eV, or by 0.3 for an early metal's d and 0.7 for a metal's p."}, "notes": ["Our DFT code projects the states on free atoms' orbitals, made orthogonal by Löwdin's method, and our own script averages over energy, so counts and shares are approximate.", "A shell's centre is the mean energy of the middle 80% of its filled states, over all its element's atoms, and its marks are the means around their 10% and 90% points. Its count includes its share of the bonds, so a formally empty shell has one too.", "Energies are from the Fermi level, and states are counted down to −12 eV, or −17 for V 3d. A shell may have gaps between its marks, so its centre is a mean and needn't be a level. Weight in a distant band can pull a mark far out, and the centre too.", "Densities of states are of both spins, and are converged to about 5%, except beside narrow peaks and in dips. Those at the Fermi level are averaged over about 0.1 eV, so beside a steep edge they take in its tail.", "The rest of the states lies in shells that aren't named, such as most elements' outer s, or in no orbital, as between the atoms. Most metals' empty p shells aren't projected on, so their neighbours' counts and shares take in part of that weight.", "These states are calculated without spin–orbit coupling, which would split Pt 5d.", "The remaining notes are on the crystal's structure and ground state.", "r²SCAN can give a metal moments that are too large, or that the real one lacks, and can choose the wrong order."], "structure": {"origin_choice": 2, "cell": {"a": 5.454, "b": 7.705, "c": 16.437}, "sites": [["V", "8a", 0.125, 0.125, 0.125], ["Rh", "16g", 0.125, 0.125, 0.4587], ["Pt", "8b", 0.125, 0.125, 0.625], ["Pt", "16g", 0.125, 0.125, 0.2934]], "relaxed_in": "r²SCAN", "starting_structure": "a calculated one from the Alexandria database"}, "values": {"filled_shells": {"V 3d": {"electrons_per_atom": 3.7, "centre_eV": -2.23, "lower_mark_eV": -5.5, "upper_mark_eV": -0.3}, "Rh 4d": {"electrons_per_atom": 8.2, "centre_eV": -2.85, "lower_mark_eV": -5.8, "upper_mark_eV": -0.6}, "Pt 5d": {"electrons_per_atom": 8.9, "centre_eV": -3.9, "lower_mark_eV": -6.1, "upper_mark_eV": -1.1}}, "states_at_the_fermi_level_per_eV_per_atom": 1.05, "mean_states_per_eV_per_atom_in_ranges_from_the_fermi_level": {"−1.5 to 0 eV": 1.1, "−0.3 to 0 eV": 1.07, "0 to 0.3 eV": 0.99, "0 to 1.5 eV": 0.95}, "shares_at_the_fermi_level_percent": {"Pt 5d": 37, "Rh 4d": 36, "V 3d": 20, "the rest": 7}, "states_at_the_fermi_level_per_eV_per_atom_of_its_element": {"V 3d": 1.25, "Rh 4d": 1.13, "Pt 5d": 0.78}}, "ground_state": {"method": "r²SCAN", "program": "our DFT code", "energy_above_hull_meV_per_atom": 55, "magnetic_order": "ferromagnetic"}, "notes_on_the_results": {"notes": ["Within 1.5 eV of the Fermi level the density of states, per eV and atom and averaged over about 0.1 eV, is highest (1.19) at +0.80 eV. Within 1.5 eV of the Fermi level it is lowest (0.48) at +1.45 eV."]}, "run_times": {"this_property": ["Our DFT code, r²SCAN single point with density of states (12 atoms, 8×8×8 k-mesh, 15×15×15 k-mesh for the density of states, spin-polarised): 2.0 min on 16 vCPUs (AMD EPYC)."]}}